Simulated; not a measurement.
{"formula": "Y2Zr4Zn3N3", "space_group": "C2/c", "property": "relaxed structure and formation energy", "method": {"name": "r²SCAN", "program": "dft", "known_error": "On compounds other than oxides and halides in our tests, it missed measured formation enthalpies by 0.06 eV per atom and volumes by 1.6% on average. Its competing phases and elements may have used any of our builds. Put on one zero, their energies agreed within 0.13 meV per atom in nine of ten, but about one magnetic run in fifty ended in another state."}, "notes": ["The hull is built from a list of measured and predicted phases of these elements, in the same method. Most of those were relaxed by a learned potential and then loosely by DFT, which in a few left the potential's cell as it was.", "In our tests the cohesive energies of 22 transition metals missed by 0.4 eV per atom on average, and a compound carries its elements' errors in proportion.", "The states at the Fermi level are averaged over about 0.1 eV.", "A label such as Zr1 counts that element's sites, in the structure's order.", "Our list of phases has no other structure of this formula, so none was compared."], "values": {"formation_energy_eV_per_atom": -1.13, "energy_above_hull_meV_per_atom": 63, "cohesive_energy_eV_per_atom": 5.28, "band_gap_eV": 0.0, "states_at_fermi_level_per_eV_per_atom": 0.37, "unenhanced_sommerfeld_coefficient_mJ_per_K2_per_mol_of_atoms": 0.88, "density_g_per_cm3": 6.4, "volume_Å3_per_atom": 16.89, "magnetic_order": "none", "dimensions_of_bonding": 3, "is_polar": false, "nearest_neighbours_Å": {"Zr–N": 2.22, "Y–N": 2.48, "Zn–Zn": 2.86}, "neighbours": {"Y": "3 N (1 at 2.48 and 2 at 2.49 Å), 8 Zr at 3.28 to 3.36 Å, 6 Zn at 3.36 to 3.61 Å and 1 Y at 3.69 Å", "Zr1 and Zr2": "3 N at 2.22 to 2.27 Å, 3 Zn at 2.90 to 2.92 Å, 5 Zr at 3.05 to 3.34 Å and 4 Y at 3.28 to 3.36 Å", "Zn1 and Zn2": "4 Zn at 2.86 to 2.88 Å, 4 Zr at 2.90 to 2.92 Å and 4 Y at 3.36 to 3.61 Å", "N1 and N2": "4 Zr at 2.22 to 2.27 Å and 2 Y at 2.48 to 2.49 Å [NZr₄Y₂ octahedron, angles 85 to 96°]"}, "lowest_mixture_of_other_formulas": [{"formula": "Zr3ZnN", "space_group": "Cmcm", "share_of_atoms": 0.417, "formation_energy_eV_per_atom": -1.012, "structure_is_from": "the Materials Project"}, {"formula": "YZrN2", "space_group": "R-3m", "share_of_atoms": 0.333, "formation_energy_eV_per_atom": -1.974, "structure_is_from": "Alexandria"}, {"formula": "YZn2", "space_group": "Imma", "share_of_atoms": 0.25, "formation_energy_eV_per_atom": -0.453, "structure_is_by_analogy": true}], "energy_above_that_mixture_meV_per_atom": 63}, "structure": {"cell": {"a": 9.907, "b": 5.733, "c": 14.667, "beta": 103.22}, "sites": [["Y", "8f", 0.0446, 0.0824, 0.8888], ["Zr", "8f", 0.1104, 0.41, 0.0824], ["Zr", "8f", 0.2258, 0.4183, 0.4175], ["Zn", "4e", 0, 0.4349, 0.25], ["Zn", "8f", 0.2389, 0.1543, 0.2506], ["N", "4c", 0.25, 0.25, 0], ["N", "8f", 0.0836, 0.2511, 0.5001]], "relaxed_in": "r²SCAN", "before_relaxation": {"source": "a calculated one from the Open Quantum Materials Database", "space_group": "C2/c", "cell": {"a": 9.937, "b": 5.744, "c": 14.7, "beta": 103.28}, "sites": [["Y", "8f", 0.0442, 0.0822, 0.8887], ["Zr", "8f", 0.1104, 0.41, 0.0823], ["Zr", "8f", 0.2257, 0.4186, 0.4177], ["Zn", "4e", 0, 0.4316, 0.25], ["Zn", "8f", 0.2404, 0.1555, 0.2506], ["N", "4c", 0.25, 0.25, 0], ["N", "8f", 0.0833, 0.2498, 0.5]]}}, "notes_on_the_results": {"notes": ["DFT reaches this structure both by itself and after a learned potential has taken the relaxation's first steps. No distortion of lower symmetry was looked for, except any that an order of spins or orbitals brings, so the crystal may be unstable against one.", "Through its 3 N, Y shares edges with 1 Y and 2 Zr, and corners with 1 Y (Y–N–Y 180°) and 8 Zr. Through its 3 N, each Zr shares edges with 1 Y and 2 Zr, and corners with 4 Y and 5 Zr (Zr–N–Zr 93 to 180°). That count leaves out Zn.", "The formation energy is relative to hcp Y (ferromagnetic in r²SCAN, unlike the real metal; the moments lower that metal by about 40 meV per Y atom), ω-Zr (lower in r²SCAN than its usual form), hcp Zn and N₂ molecules.", "No lower state came from starting with parallel or opposed spins."]}, "run_times": {"relaxation_and_ground_state": ["The learned potential PET-MAD, first guess at the structure, which DFT may not use (24 atoms): 11 s on 4 vCPUs (AMD EPYC).", "r²SCAN single point, 11 runs: from 9 s (24 atoms, 72 k-points, light settings) to 57 s (48 atoms, 36 k-points, spin-polarised, light settings) on 16 vCPUs, summing to 5.5 min.", "r²SCAN single point (24 atoms, 24 k-points, spin-polarised): 46 s on 4 vCPUs (Intel Xeon).", "r²SCAN relaxation, 2 runs (24 atoms): 17 s (36 k-points, 4 steps) and 47 s (120 k-points, 6 steps) on 16 vCPUs (Intel Xeon).", "r²SCAN single point with band energies (24 atoms, 120 k-points, bands at 164 k-points): 53 s on 16 vCPUs (Intel Xeon).", "Together these used 2.1 vCPU-hours."]}}